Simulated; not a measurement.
{"material": "amorphous Si₇₉Al₁₅P₆ oxide", "family": "silicate glasses and oxynitrides", "design": {"base": "Si", "second": "Al", "second_percent": 15, "third": "P", "third_percent": 6, "fourth": null, "fourth_percent": 0, "nitrogen": 0}, "nominal_atomic_percent": {"Al": 5.08, "O": 66.16, "P": 2.03, "Si": 26.73}, "method": "One cell of this glass, which learned potentials quenched from the melt and DFT then relaxed. One cell's values scatter about the glass's. Springs kept the hot anions from pairing. So fast a quench leaves more disorder than a real glass has, and the composition may really crystallise or unmix. VASP then calculated the cells in r²SCAN+rVV10 at one k-point, without spin. A cell counts as relaxed if no force is over 0.15 eV/Å. A learned potential proposes how the ions follow a strain or a field, and directions in which it slides are pinned. That can leave one cell's modulus a fifth too high. The moduli are Voigt's averages, an upper bound. Neighbours are counted within 1.32 times the cation's usual distance to its three nearest anions, and their means are over the cations. The mean bond length averages each kind of bond's median. The formation energy is from the elements' crystals and molecules, whose runs had their own cutoff and k-meshes, with no correction. The electrons' responses are plain r²SCAN's. The spectrum is of independent electrons on a finer mesh, with the empty bands raised by HSE06's shift. Tauc's line is fitted where α is 30,000 to 200,000 per cm, and no gap is given where it ends well below the cells' lowest transitions. The index is at 633 nm, from ε∞ in a finite field, with that spectrum's dispersion.", "check_against_measurements": {"summary": "Against measurements on dense films and bulk glasses of oxides and oxynitrides, this method's mean error, and its root-mean-square error in a change, were: density 1% low and 5% (45 cases); Young's modulus 18% low and 21% (29 cases); index 1% high and 3% (34 cases); dielectric constant κ 3% low and 37% (76 cases); Tauc gap 13% low and 23% (31 cases, and 1 with no value). Over amorphous materials of all sorts, they were 1% high and 2% for 50 bond lengths, and 1% high and 13% for 53 coordination numbers. No formation energy or thermal conductivity was compared.", "properties": {"density": {"bar": "met", "least_change_taken_as_resolved": "12%"}, "Young's modulus": {"bar": "missed, with an error in a change of 21% (23% among films), against a bar of 11% and 64% for predicting no change", "least_change_taken_as_resolved": "26%"}, "refractive index": {"bar": "missed, with an error in a change of 4.1% among films, against a bar of 3.5% and 19% for predicting no change", "least_change_taken_as_resolved": "7%"}, "dielectric constant κ": {"bar": "missed, with an error in a change of 37% (45% among films), against a bar of 15% and 90% for predicting no change", "least_change_taken_as_resolved": "57%"}, "Tauc gap": {"bar": "missed, with an error in a change of 23%, against a bar of 9% and 39% for predicting no change", "least_change_taken_as_resolved": "26%"}, "mean bond length": {"bar": "missed, with an error in a change of 2.7% among films, against a bar of 2% and 22% for predicting no change", "least_change_taken_as_resolved": "4%"}, "mean coordination number": {"bar": "missed, with an error in a change of 13% (15% among films), against a bar of 10% and 69% for predicting no change", "least_change_taken_as_resolved": "17%"}}}, "atoms_in_the_cell": {"Al": 4, "O": 65, "P": 2, "Si": 27}, "density_g_per_cm3": 2.299, "youngs_modulus_gpa": 66.024, "mean_coordination": 4.0, "mean_bond_length_angstrom": 1.63, "formation_energy_ev_per_atom": -2.94, "bulk_modulus_gpa": 33.62, "shear_modulus_gpa": 28.15, "failures": [], "structure_from_the_learned_potential": {"cubic_cell_side_angstrom": 11.279, "positions_angstrom": {"Al": [[7.477, 6.401, 5.551], [5.48, 10.449, 2.45], [8.276, 10.125, 3.756], [5.134, 9.938, 7.434]], "O": [[6.58, 9.447, 6.509], [1.396, 5.924, 3.869], [4.112, 3.418, 4.022], [4.322, 9.099, 5.875], [8.521, 9.88, 8.076], [1.047, 10.63, 9.024], [2.046, 10.273, 2.117], [7.625, 3.515, 8.611], [8.497, 2.663, 10.903], [8.396, 8.584, 0.354], [7.443, 10.705, 10.261], [10.724, 4.592, 2.889], [3.427, 5.836, 8.309], [1.012, 4.967, 7.795], [10.234, 2.204, 4.477], [8.087, 5.55, 4.144], [3.435, 4.281, 10.42], [6.953, 10.43, 1.586], [8.64, 3.12, 6.305], [0.647, 8.963, 11.048], [4.951, 8.863, 8.717], [8.815, 10.011, 5.395], [10.744, 4.601, 5.426], [1.524, 3.364, 4.346], [5.778, 8.922, 11.234], [6.169, 7.424, 4.812], [8.693, 8.649, 2.971], [8.855, 1.181, 8.783], [5.875, 4.9, 2.808], [2.312, 7.148, 6.387], [10.991, 9.353, 7.184], [2.204, 9.738, 6.983], [4.435, 3.017, 1.513], [10.289, 3.478, 9.095], [4.682, 6.725, 10.364], [7.618, 6.506, 1.728], [1.088, 5.59, 1.261], [10.049, 4.539, 0.431], [2.359, 1.597, 1.859], [6.897, 5.133, 6.597], [1.592, 2.795, 9.168], [4.605, 0.535, 1.628], [3.432, 5.319, 2.261], [9.963, 2.203, 1.752], [4.157, 2.55, 8.558], [3.402, 2.112, 6.081], [2.334, 7.698, 2.108], [11.267, 2.627, 6.928], [0.162, 0.54, 2.924], [3.463, 1.724, 10.925], [4.302, 9.265, 2.881], [6.338, 10.109, 4.05], [8.009, 3.894, 1.98], [8.389, 7.584, 6.497], [8.781, 0.384, 3.207], [4.846, 0.319, 7.378], [2.968, 4.689, 6.039], [2.176, 8.918, 4.408], [6.008, 2.63, 6.697], [10.172, 6.954, 1.57], [1.389, 8.212, 8.722], [3.217, 8.898, 10.63], [2.082, 6.56, 10.466], [9.995, 10.576, 10.191], [0.747, 0.285, 0.266]], "P": [[0.956, 9.495, 7.923], [3.748, 1.691, 1.174]], "Si": [[9.107, 3.312, 0.964], [5.84, 8.924, 5.092], [2.346, 5.677, 7.132], [2.727, 9.047, 2.88], [4.485, 4.202, 2.685], [8.709, 10.927, 9.27], [0.257, 10.453, 10.493], [3.119, 2.852, 9.72], [7.203, 9.668, 0.202], [0.449, 4.611, 4.151], [10.158, 3.105, 5.801], [0.401, 3.486, 8.253], [10.024, 1.344, 3.126], [7.259, 3.653, 7.021], [10.784, 5.467, 1.511], [2.705, 8.619, 5.879], [8.837, 2.727, 9.324], [2.954, 3.354, 5.14], [7.454, 5.233, 2.724], [1.828, 8.137, 10.313], [4.707, 8.355, 10.206], [8.33, 9.168, 6.638], [1.255, 0.338, 1.805], [4.643, 1.887, 7.148], [8.72, 7.7, 1.701], [2.075, 6.148, 2.397], [3.426, 5.814, 9.916]]}}, "structure_relaxed_by_dft": {"cubic_cell_side_angstrom": 11.244, "positions_angstrom": {"Al": [[7.466, 6.382, 5.527], [5.469, 10.411, 2.437], [8.244, 10.102, 3.735], [5.123, 9.89, 7.417]], "O": [[6.567, 9.4, 6.493], [1.402, 5.905, 3.846], [4.083, 3.384, 3.996], [4.313, 9.058, 5.858], [8.502, 9.838, 8.06], [1.053, 10.615, 8.997], [2.055, 10.248, 2.1], [7.576, 3.522, 8.595], [8.464, 2.622, 10.871], [8.375, 8.563, 0.341], [7.406, 10.684, 10.222], [10.666, 4.601, 2.887], [3.426, 5.81, 8.294], [1.011, 4.946, 7.785], [10.185, 2.216, 4.462], [8.093, 5.521, 4.138], [3.405, 4.258, 10.409], [6.954, 10.414, 1.593], [8.603, 3.127, 6.302], [0.621, 8.95, 11.017], [4.928, 8.824, 8.703], [8.788, 10.001, 5.375], [10.708, 4.604, 5.427], [1.498, 3.346, 4.335], [5.752, 8.909, 11.228], [6.162, 7.391, 4.78], [8.674, 8.624, 2.961], [8.803, 1.188, 8.717], [5.865, 4.884, 2.834], [2.301, 7.123, 6.373], [10.952, 9.352, 7.165], [2.196, 9.717, 6.953], [4.459, 2.995, 1.5], [10.242, 3.469, 9.07], [4.66, 6.699, 10.37], [7.61, 6.476, 1.722], [1.088, 5.529, 1.241], [9.993, 4.529, 0.422], [2.375, 1.61, 1.868], [6.856, 5.137, 6.579], [1.573, 2.762, 9.154], [4.594, 0.515, 1.61], [3.435, 5.295, 2.228], [9.964, 2.203, 1.741], [4.136, 2.544, 8.527], [3.376, 2.078, 6.055], [2.327, 7.666, 2.069], [11.23, 2.608, 6.91], [0.184, 0.547, 2.939], [3.459, 1.701, 10.892], [4.301, 9.22, 2.873], [6.325, 10.081, 4.037], [7.973, 3.859, 1.977], [8.395, 7.558, 6.459], [8.763, 0.387, 3.184], [4.838, 0.304, 7.35], [2.963, 4.663, 6.022], [2.167, 8.883, 4.38], [5.977, 2.624, 6.667], [10.163, 6.95, 1.546], [1.387, 8.203, 8.694], [3.196, 8.878, 10.619], [2.054, 6.539, 10.433], [9.96, 10.596, 10.167], [0.76, 0.313, 0.268]], "P": [[0.953, 9.48, 7.897], [3.756, 1.682, 1.167]], "Si": [[9.075, 3.289, 0.958], [5.826, 8.889, 5.07], [2.344, 5.654, 7.118], [2.721, 9.01, 2.852], [4.482, 4.18, 2.672], [8.674, 10.907, 9.235], [0.257, 10.446, 10.463], [3.103, 2.833, 9.697], [7.183, 9.651, 0.204], [0.437, 4.608, 4.141], [10.119, 3.104, 5.793], [0.396, 3.47, 8.238], [10.007, 1.345, 3.117], [7.215, 3.656, 7.003], [10.747, 5.451, 1.494], [2.693, 8.591, 5.854], [8.792, 2.722, 9.291], [2.932, 3.329, 5.121], [7.442, 5.207, 2.723], [1.806, 8.118, 10.292], [4.686, 8.328, 10.199], [8.321, 9.142, 6.614], [1.268, 0.353, 1.807], [4.618, 1.872, 7.123], [8.705, 7.679, 1.686], [2.073, 6.113, 2.368], [3.408, 5.792, 9.904]]}}, "run_times": ["melt and quench on the learned potential PET-MAD-S 1.6 (with VASP's single points, to correct its pressure), 6 runs (98 to 103 atoms): 7,569 to 8,200 s each on 4 vCPUs (AMD EPYC).", "r²SCAN+rVV10 relaxation in VASP, 6 runs (98 to 103 atoms): 229 to 1,292 s each on 16 vCPUs (AMD EPYC, Intel Xeon).", "r²SCAN response to a field in VASP, 4 runs (98 to 103 atoms): 896 to 1,754 s each on 16 vCPUs (AMD EPYC, Intel Xeon).", "r²SCAN+rVV10 force constants in VASP, 4 runs (98 to 103 atoms): 418 to 729 s each on 16 vCPUs (AMD EPYC, Intel Xeon).", "r²SCAN+rVV10 elastic constants in VASP, 6 runs (98 to 103 atoms): 742 to 1,332 s each on 16 vCPUs (AMD EPYC).", "HSE06 levels in VASP, 4 runs (98 to 103 atoms): 97 to 253 s each on 16 vCPUs (AMD EPYC, Intel Xeon).", "r²SCAN optical spectrum in VASP, 4 runs (98 to 103 atoms): 436 to 780 s each on 16 vCPUs (AMD EPYC, Intel Xeon).", "r²SCAN response to a field in VASP (again, by damped steps, as the Born charges had missed their sum rule), 3 runs (98 to 103 atoms): 1,012 to 1,876 s each on 16 vCPUs (AMD EPYC, Intel Xeon)."]}